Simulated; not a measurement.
{"formula": "PdIn", "space_group": "Pm-3m", "property": "dilute substitutional solute", "of": {"solute": "Cu"}, "method": {"name": "r²SCAN supercell, relaxed in a fixed cell and corrected for its strain", "program": "dft", "known_error": "In pure non-magnetic metals, plain r²SCAN missed 22 measured heats of solution by 0.13 eV on average and up to 0.5, 32 changes of volume by 0.6 Å³ and up to 3.8, with transition metals' the worst, and 18 bindings with a vacancy by 0.07 eV and up to 0.2, and all three heats at saturation were 0.3 to 0.7 eV too high; no compound was checked."}, "notes": ["One atom of Cu took the place of one of In or Pd in a supercell of 54 atoms that repeats every 9.8 Å, and the atoms were relaxed in the fixed cell. Each of two unlike sites was calculated.", "The remaining notes are on the crystal's structure and ground state.", "A real form can lie above another if it is made at high pressure or temperature. DFT can also misrank two forms, as r²SCAN puts rutile above anatase, and hcp Co above bcc."], "caution": "The crystal's structure or ground state is in some doubt; see the notes after the results.", "values": {"replaces": "In", "heat_of_solution_from_its_element_eV": 0.27, "chemical_potential_of_the_replaced_atom_for_that_heat_from_its_element_eV": -0.49, "heat_of_solution_at_saturation_eV": 0.27, "change_of_volume_Å3_per_solute_atom": -8.0, "strongest_binding_with_a_neighbouring_vacancy_that_is_not_rare_at_that_chemical_potential_eV": -0.06, "that_vacancy_is_of": "Pd"}, "structure": {"cell": {"a": 3.267}, "sites": [["Pd", "1a", 0, 0, 0], ["In", "1b", 0.5, 0.5, 0.5]], "relaxed_in": "r²SCAN", "starting_structure": "a calculated one from the Materials Project"}, "ground_state": {"method": "r²SCAN", "program": "dft", "energy_above_hull_meV_per_atom": 6, "magnetic_order": "none"}, "notes_on_the_results": {"notes": ["Its heat of solution on In is 0.27 eV, counted from fcc Cu (space group Fm-3m). That is for the growth of the host that favours the solute most, with a chemical potential, counted from the element at 0 K, of −0.49 eV for In, in equilibrium with solid Pd₁₃In₉ (structure by analogy) and solid Pd₂In₃ from the Materials Project. The heat would be 0.56 eV on Pd, in the growth that favours each. None of the compounds of Cu that were calculated would form first in that growth, so the heat at saturation is the same. The higher the heat at saturation, the less dissolves.", "With the Cu on In, relaxing moves the nearest atoms: 8 Pd by 0.06 Å inwards; 6 In by 0.05 Å inwards. The Cu stays on the site, and as nearest neighbours has 8 Pd at 2.77 Å and 6 In at 3.21 Å. By the cell's stress and the host's bulk modulus, each atom of Cu would shrink the crystal by 8.0 Å³, or 46% of a mean atom's volume. For the fixed cell's strain, 0.02 eV has been taken off its energy there. The Cu has next to no moment.", "On Pd the Cu would change the volume by −1.6 Å³, and has 8 In at 2.81 Å and 6 Pd at 3.28 Å.", "Its binding energy with a vacancy of Pd at 2.83 Å is −0.06 eV, so they repel. There the Cu, which is on In, moves 0.04 Å towards the empty site. With other neighbours it is −0.24 eV for In at 3.27 Å. Each is counted from the solute and the vacancy in cells of their own, with every cell corrected for its strain. A lone vacancy takes 0.14 eV on Pd and 0.89 eV on In, in the growth for which the heat of solution is given. A kind that takes over 0.3 eV more than the cheapest is rare, and its binding doesn't count. In the cell that gives the binding of −0.06 eV, one In lies 5.7 Å away, about as far as the supercell reaches, yet its bond to one In, which is 4.6 Å from the defect, goes from 3.27 to 3.16 Å. So the distortion may be that of the defect and its copies together, and a lone one's may differ.", "No site between the atoms was calculated. Each cell was relaxed again after the Cu, or a lone vacancy's neighbour, had been pushed 0.3 Å off its place, so that no symmetry could hold it. That gained no more than 0.02 eV. A lower form may still have been missed. Zero-point motion and the entropy of vibrations are left out.", "The remaining notes are on the crystal's structure and ground state.", "Another structure of this formula, one built by analogy with a form of PdAl, in space group P2_13, lies 6 meV per atom below the crystal."]}, "run_times": {"this_property": ["Choice of a supercell: 4 s on 16 vCPUs (AMD EPYC).", "r²SCAN single point (2 atoms, 6,912 k-points): 6 s on 4 vCPUs (AMD EPYC).", "r²SCAN single point, 2 runs (2 atoms, 6,912 k-points): 7 to 9 s each on 4 vCPUs (AMD EPYC).", "r²SCAN single point, 14 runs: from 19 s (54 atoms, 3×3×3 k-mesh, spin-polarised) to 2.6 min (53 atoms, 256 k-points) on 16 vCPUs, summing to 14 min.", "r²SCAN relaxation in a fixed cell, 18 runs (3×3×3 k-mesh): from 13 s (54 atoms, 3 steps) to 99 s (54 atoms, 5 steps) on 16 vCPUs, summing to 12 min.", "Together these used 7.0 vCPU-hours.", "Its runs, timed or not, include those on the perfect crystal, but not any shared ones behind its elements' energies and its competing phases."]}}